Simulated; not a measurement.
{"formula": "Fe2BP3O12", "space_group": "P6_3/m", "property": "relaxed structure and ground state", "method": {"name": "vdW-DF2", "program": "VASP 6.6.1", "in_general": "The crystal is relaxed with density functional theory in VASP, a plane-wave PAW code, using vdW-DF2, a nonlocal van der Waals functional, with spin. DFT starts from a learned potential's guess (PET-MAD or PET-OMat) where that lies near the starting structure, and from the starting structure too where the guess goes far. A few collinear magnetic orders are tried wherever a moment survives, and the relaxation keeps the starting symmetry unless such an order lowers it. All this is at 0 K, for perfectly ordered crystals, without zero-point energy, spin–orbit coupling or a Hubbard U. VASP gives the energies, forces and stresses, and our own optimiser moves the atoms and the cell, with the stress corrected for the finite cutoff.", "caveats": ["This functional's exchange is a GGA's, which makes a magnetic insulator's gap far too narrow, or closes it. In our test rev-vdW-DF2 gave NiCl₂ 1.0 eV, where HSE06 gave 4.2."]}, "notes": ["This functional's exchange is a GGA's, which makes a magnetic insulator's gap far too narrow, or closes it. In our test rev-vdW-DF2 gave NiCl₂ 1.0 eV, where HSE06 gave 4.2."], "structure": {"cell": {"a": 8.173, "c": 7.597}, "sites": [["Fe", "4f", "1/3", "2/3", 0.0443], ["B", "2a", 0, 0, 0.25], ["P", "6h", 0.3587, 0.0448, 0.25], ["O", "6h", 0.059, 0.1895, 0.25], ["O", "6h", 0.123, 0.5203, 0.25], ["O", "12i", 0.1647, 0.7332, 0.5814]], "relaxed_in": "vdW-DF2", "starting_structure": "a measured one from the Crystallography Open Database", "before_relaxation": {"space_group": "P6_3/m", "cell": {"a": 8.031, "c": 7.409}, "sites": [["Fe", "4f", "1/3", "2/3", 0.0481], ["B", "2a", 0, 0, 0.25], ["P", "6h", 0.3604, 0.045, 0.25], ["O", "6h", 0.0571, 0.1904, 0.25], ["O", "6h", 0.1263, 0.5214, 0.25], ["O", "12i", 0.1624, 0.7282, 0.5797]]}}, "values": {"volume_Å3_per_atom": 12.21, "density_g_per_cm3": 3.08, "formation_energy_eV_per_atom": -2.079, "band_gap_eV": 1.21, "least_direct_gap_eV": 1.24, "magnetic_order": "antiferromagnetic", "net_spin_moment_μB_per_formula_unit": 0.0, "largest_atomic_spin_moment_μB": 3.76}, "measured": ["Measured at an unlisted temperature: a = 8.031 Å and c = 7.409 Å (Zhang et al., Journal of Solid State Chemistry, 2010; COD 1563586). The relaxed volume is 6.2% larger. In the measured cell, the relaxed fractional coordinates put every atom within 0.04 Å of its measured place."], "notes_on_the_results": {"notes": ["Relaxed Fe₂BP₃O₁₂: space group P6_3/m, 36 atoms in the primitive cell, 12.21 Å³ per atom, 3.08 g/cm³", "Neighbours: Fe has 6 O (3 at 1.96 and 3 at 2.18 Å) [FeO₆ octahedron, uneven bonds, angles 74 to 98°]. B has 3 O at 1.37 Å. P has 4 O (2 at 1.54, 1 at 1.55 and 1 at 1.62 Å). O1 has 1 B at 1.37 Å and 1 P at 1.62 Å (B–O–P 135°). O2 has 1 P at 1.55 Å and 2 Fe at 2.18 Å. O3 has 1 P at 1.54 Å and 1 Fe at 1.96 Å (P–O–Fe 141°). The shortest Fe–Fe distance is 3.13 Å.", "Formation energy: −2.079 eV per atom, from ferromagnetic bcc Fe (space group Im-3m), α-rhombohedral B (space group R-3m), black P (space group Cmce; measured enthalpies usually start from red P or else from white P, which lies higher) and O₂ molecules.", "Magnetism: antiferromagnetic, with no net moment. Spins are opposed in all of the Fe–Fe pairs at 3.13 Å and in all at 4.47 Å. The spins form alternating (111) layers, 1.8 Å apart. The moments within atomic spheres, whose radii are about 0.4 of each atom's shortest bond and so grow with it, are Fe ±3.76, O3 ±0.11 μB.", "This is the lowest state found from ten collinear starts. On the structure relaxed from parallel spins, rougher runs with fewer k-points give the states these energies in meV per Fe, by the share of Fe–Fe pairs that are opposed: this order (all at 3.12 Å and none at 4.77 Å), −45; all at 3.12 Å and 1/3 at 4.77 Å, −40; all at 3.12 Å and 2/3 at 4.77 Å, −33; none at 3.12 Å and all at 4.77 Å, −26; parallel, 0. With each relaxed and with the full k-points, this state lies 45 meV per Fe below parallel spins. The list leaves out further states, from −25 up.", "Band gap (vdW-DF2): 1.21 eV, indirect, from L to Γ. The least direct gap is 1.24 eV, at A."]}, "run_times": {"this_calculation": ["The learned potential PET-OMat, first guess at the structure, which DFT may not use (36 atoms): 12 s on 4 vCPUs (AMD EPYC).", "VASP, vdW-DF2 single point, 15 runs: from 73 s (36 atoms, 3×3×3 k-mesh, light settings) to 29 min (72 atoms, 24 k-points, spin-polarised, light settings) on 32 vCPUs, summing to 2.6 h.", "The learned potential PET-OMat, finite-difference Hessian to precondition DFT's relaxation, 2 runs (36 atoms): 11 s each on 4 vCPUs (Intel Xeon).", "VASP, vdW-DF2 relaxation, 2 runs (36 atoms, 3×3×3 k-mesh, spin-polarised): 9.3 min (3 steps) and 14 min (4 steps) on 32 vCPUs (Intel Xeon).", "VASP, vdW-DF2 single point with band energies (36 atoms, 4×4×4 k-mesh, bands at 90 k-points, spin-polarised): 36 min on 32 vCPUs (AMD EPYC).", "Together these used 115 vCPU-hours."]}}